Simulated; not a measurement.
{"formula": "YCu2InO4", "space_group": "P-3m1", "property": "lattice thermal conductivity", "of": {"temperature_K": 300}, "method": {"name": "the phonons' Boltzmann equation with three-phonon, four-phonon and isotope scattering, and wave-like tunnelling between branches, on forces from r²SCAN", "program": "The DFT code, phono3py 4.13 and FourPhonon 1.3, with our own scripts for the force constants", "known_error": "Our test against measurement left out runs that failed such a check."}, "notes": ["The crystal is taken as perfectly ordered, and any mixing of its elements on one kind of site, as in a solid solution, would usually lower the conductivity, and greatly if their masses differ widely.", "An element's sites are numbered in the order in which the structure lists them.", "Wavevectors q are in the reciprocal axes of the conventional cell.", "The remaining notes are on the crystal's structure and ground state.", "r²SCAN binds monovalent Cu in oxides too weakly against divalent Cu and the metal, by about 0.1 eV for each Cu atom in our test against measurement. So it makes Cu₂O unstable against CuO and Cu, though the real one is stable.", "r²SCAN puts Cu's and Ag's filled d levels too high, so such a compound's gap is typically 0.8 to 1.5 eV too narrow, and can close."], "caution": "Some of these results are doubtful; see the notes after them.", "values": {"conductivity_W_per_m_K": null}, "structure": {"cell": {"a": 3.428, "c": 11.42}, "sites": [["Y", "1a", 0, 0, 0], ["Cu", "2d", "1/3", "2/3", 0.2528], ["In", "1b", 0, 0, 0.5], ["O", "2d", "1/3", "2/3", 0.0942], ["O", "2d", "1/3", "2/3", 0.4124]], "relaxed_in": "r²SCAN", "starting_structure": "a calculated one from the Open Quantum Materials Database"}, "ground_state": {"method": "r²SCAN", "program": "dft", "energy_above_hull_meV_per_atom": 40, "magnetic_order": "none"}, "notes_on_the_results": {"notes": ["The conductivity isn't settled, since the mesh of phonons is too coarse for it.", "The solution itself came to 12.8 W/(m K), as a mean over directions. That and the figures below may be far off, and count as no values. The force constants were fitted to the forces in 108 randomly displaced supercells, with Born charges found by perturbation theory with r²SCAN.", "By direction, the solution came to 12.4 W/(m K) in the plane of a and b, and 13.7 along c.", "The heat capacity is 2.31 MJ/(m³ K). In displacements as large as classical thermal motion's, the cubic forces are 20% of the harmonic ones. The strongest bonds set that figure, which says little of a loosely held atom. Over all the modes, most of which carry little heat, the phonons' widths are on average 1.7% of their frequencies. Four-phonon collisions make 9% of the scattering of those that carry the heat.", "Half of the heat is carried by phonons below 53 cm⁻¹, and nine tenths below 158, in a spectrum that reaches 728 and whose widest gap runs from 487 to 591. Half is carried by free paths of over 90 nm, in modes that hold 1.1% of the heat capacity. Half is carried by phonons that are faster than 2.8 km/s, and half by those that live longer than 32 ps. These medians follow whichever modes still carry the heat, so more scattering can raise them.", "By frequency, in steps of 20 cm⁻¹ from zero, the shares of the heat are 9, 21, 29, 14, 6, 3, 5, 4, 3 and 1%, with 5% above 200. By branch, counted from the lowest at each wavevector, the first 6 carry 24, 22, 13, 13, 8 and 2%, and the other 18 together 18%.", "These are the 8 modes with the largest shares of the heat on this mesh of 1,445 wavevectors, each with its number of equivalent wavevectors, its frequency, speed and lifetime, and their joint share: branch 1 at q = (1/17, 0, 0), ×6, 12 cm⁻¹, 1.8 km/s, 440 ps, 2.9%; branch 2 at q = (1/17, 0, 0), ×6, 20 cm⁻¹, 2.9 km/s, 140 ps, 2.7%; branch 2 at q = (1/17, 1/17, 1/5), ×12, 38 cm⁻¹, 3.8 km/s, 62 ps, 2.6%; branch 3 at q = (1/17, 0, 0), ×6, 36 cm⁻¹, 5.0 km/s, 46 ps, 2.5%; branch 4 at q = (1/17, 0, 1/5), ×6, 49 cm⁻¹, 5.3 km/s, 47 ps, 2.4%; branch 2 at q = (1/17, 0, 1/5), ×6, 30 cm⁻¹, 3.3 km/s, 98 ps, 1.9%; branch 5 at q = (0, 0, 1/5), ×2, 43 cm⁻¹, 7.3 km/s, 51 ps, 1.9%; branch 2 at q = (0, 1/17, 1/5), ×6, 30 cm⁻¹, 3.3 km/s, 96 ps, 1.9%. The modes nearest Γ also stand for the longer waves that the mesh misses, so their shares, and those of the lowest frequencies, depend on the mesh.", "It would be 12% higher without four-phonon scattering, 1% higher with one isotope of each element, and the same by relaxation times, which treat every collision as resisting the flow. Tunnelling between modes gives 1% of it, or 0.19 W/(m K), which is left out of the shares of the heat above. Our own correction for the longest sound waves, which phono3py's mesh samples poorly, gives 10% of the conductivity. In grains of 100 nm, whose walls scatter every phonon, it is 6.99 W/(m K), or 54% as much. Of the heat in those grains, tunnelling aside, half is carried below 74 cm⁻¹ and nine tenths below 189, and the lowest three branches carry 46%. With tunnelling, the conductivity within such a grain is 6.84 W/(m K) along a, 6.84 along b and 7.31 along c.", "By the fitted force constants, the lowest optical mode at Γ is 38 cm⁻¹, moving the atoms mostly perpendicular to c, with 39% of its kinetic energy on Y, 38% on In and 23% on O (13% on O1); and the lowest mode of the waves that double the cell, at A, is 23 cm⁻¹, moving the atoms mostly perpendicular to c, with 63% of its kinetic energy on In, 19% on Cu and 17% on O (17% on O2). Under 40 cm⁻¹ the fit can be off by tens of cm⁻¹, and can hide a weak instability. A mode can be low because its atoms are heavy, so these shares needn't show which atom is held most loosely.", "A separate calculation of its harmonic spectrum, by frozen waves, found no imaginary mode at its own wavevectors."]}, "run_times": {"this_property": ["Drawing of randomly displaced supercells: 1 s on 4 vCPUs (Intel Xeon).", "r²SCAN single point, 82 runs: from 13 s (24 atoms, 20 k-points) to 35 s (40 atoms, 12 k-points) on 4 vCPUs (AMD EPYC), summing to 32 min.", "r²SCAN single point, 30 runs: from 8 s (32 atoms, 20 k-points) to 18 s (40 atoms, 20 k-points) on 16 vCPUs (AMD EPYC), summing to 6.3 min.", "r²SCAN DFPT permittivity and Born charges with their ground state (8 atoms, 225 k-points, further k-points of its own for the field's response): 21 s on 16 vCPUs (AMD EPYC).", "phono3py and FourPhonon, phonon Boltzmann transport with three-phonon scattering and randomly sampled four-phonon processes, after a fit of force constants to given forces (8 atoms, 1,445 three-phonon q-points): 5.3 min on 16 vCPUs (AMD EPYC).", "Together these used 5.3 vCPU-hours."]}}